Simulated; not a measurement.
{"formula": "Ca2Co2Ge2N", "space_group": "C2/m", "property": "plasma frequency and Fermi velocity", "method": {"name": "r²SCAN", "program": "The DFT code and BoltzTraP2 26.3.1", "known_error": "In our tests on 28 metals, its plasma frequencies missed the measured ones by 13% in the median and were mostly too high, most of all in the magnets Fe and FeSn, at 1.7 and 2.6 times the measured."}, "notes": ["BoltzTraP2 interpolated the bands from 1444 irreducible k-points. The sums over the Fermi surface are at 300 K, without spin–orbit coupling, averaged over magnetic domains. The plasma frequency is Drude's, unscreened. All electrons are taken to have one mean free path λ, which isn't calculated. Correlations that make electrons heavier are left out.", "These are the figures of the magnetic order that is given, and can change much with that order.", "The remaining notes are on the crystal's structure and ground state.", "r²SCAN can give a metal moments that are too large, or that the real one lacks, and can choose the wrong order.", "r²SCAN puts the magnetic metals Cr, Fe and Co too low in energy beside many of their compounds, so this crystal's energy above the hull may be too high."], "caution": "The crystal's structure or ground state is in some doubt; see the notes after the results.", "values": {"plasma_frequency_eV": 1.99, "rms_fermi_velocity_1e5_m_per_s": 2.34, "resistivity_times_mean_free_path_1e-16_ohm_m2": 33.1, "lowest_plasma_frequency_eV": 1.23, "highest_plasma_frequency_eV": 2.39, "resistivity_times_mean_free_path_along_best_axis_1e-16_ohm_m2": 23.9, "resistivity_times_mean_free_path_along_worst_axis_1e-16_ohm_m2": 66.2}, "structure": {"cell": {"a": 10.87, "b": 3.901, "c": 6.962, "beta": 129.24}, "sites": [["Ca", "4i", 0.4404, 0, 0.7139], ["Co", "4i", 0.19, 0, 0.0795], ["Ge", "4i", 0.1589, 0, 0.7084], ["N", "2a", 0, 0, 0]], "relaxed_in": "r²SCAN", "starting_structure": "a calculated one from the Alexandria database"}, "ground_state": {"method": "r²SCAN", "program": "dft", "energy_above_hull_meV_per_atom": 18, "magnetic_order": "antiferromagnetic"}, "notes_on_the_results": {"notes": ["The plasma frequency is 2.39 eV at 3° from the normal to the bc plane, 2.16 along b and 1.23 at 3° from c, with a root mean square of 1.99. On their own k-mesh, these sums have 0.45 states per eV and atom at the Fermi level.", "The resistivity times λ is 23.9 × 10⁻¹⁶ Ω m² at 4° from the normal to the bc plane, 29.6 along b and 66.2 at 4° from c, with a harmonic mean of 33.1.", "The remaining notes are on the crystal's structure and ground state.", "In its magnetic order, a distortion shifts atoms by up to 0.02 Å, which is averaged out in the structure that is given."]}, "run_times": {"this_property": ["r²SCAN single point with band energies, 7 runs (14 atoms, 480 k-points, spin-polarised): from 59 s (bands at 170 k-points) to 1.8 min (bands at 484 k-points) on 16 vCPUs (AMD EPYC), summing to 9.9 min.", "BoltzTraP2, band interpolation and Boltzmann transport, 3 runs (14 atoms, 12 bands): from 3 s (170 irreducible k-points) to 12 s (1,444 irreducible k-points) on 4 vCPUs (AMD EPYC), summing to 19 s.", "Together these used 2.7 vCPU-hours."]}}